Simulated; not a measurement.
{"formula": "NaBS2O8", "space_group": "P2/c", "property": "Seebeck coefficient against doping and temperature", "of": {"carriers": "electrons"}, "method": {"name": "Boltzmann equation at a constant relaxation time, on HSE06's bands with spin–orbit coupling, as our own script fitted them to its levels and r²SCAN's", "program": "The DFT code and BoltzTraP2 26.3.1", "known_error": "In our only tests with gaps over 1 eV in r²SCAN, on three oxides and TiCoSb, whose gaps reach 2.2 eV, it fell short of all 14 measured coefficients, typically by a third."}, "notes": ["BoltzTraP2 interpolated the bands from 89 k-points that symmetry leaves distinct, and misses further points near the edges by about 1 meV.", "Each mass is that of one parabolic band with as many electrons and the same conductivity or Seebeck coefficient.", "The values without an axis are for grains of all orientations side by side. In so low a symmetry the axes are the conductivity's principal ones, which are found anew at each doping and temperature.", "While one sign of carrier conducts, the coefficient depends on how the relaxation time changes with energy, and not on its length. The second set of values has scattering in proportion to the density of states, which in doped crystals missed measurements by more, nearly always falling short, and sometimes had the wrong sign.", "The highest power factor is sought among the dopings of 10¹⁷ to 10²¹ per cm³ that give the coefficient the carriers' own sign, and leave the Fermi level within 0.5 eV of the gap.", "Doping only moves the Fermi level in the static crystal's bands, which is crude at 10²¹ per cm³. Phonon drag and polarons are left out, and whether the crystal can be so doped or so heated isn't calculated.", "The remaining notes are on the crystal's structure and ground state.", "The gap in r²SCAN is typically 20 to 30% too narrow, by our tests."], "caution": "Some of these results are doubtful; see the notes after them.", "values": {"net_doping_per_cm3": [1e+18, 1e+19, 1e+20, 1e+21], "seebeck_coefficient_microvolt_per_K": {"300 K": [-424, -232, -78, null], "600 K": [-514, -318, -140, null], "900 K": [-568, -371, -184, null]}, "seebeck_coefficient_with_scattering_by_density_of_states_microvolt_per_K": {"300 K": [-376, -189, -51, null], "600 K": [-466, -271, -101, null], "900 K": [-518, -322, -140, null]}, "seebeck_coefficient_by_axis_microvolt_per_K": {"best conducting": {"300 K": [-425, -232, -78, null], "600 K": [-514, -318, -139, null], "900 K": [-568, -371, -184, null]}, "second": {"300 K": [-425, -232, -77, null], "600 K": [-514, -317, -139, null], "900 K": [-567, -370, -183, null]}, "third": {"300 K": [-424, -231, -79, null], "600 K": [-514, -318, -140, null], "900 K": [-568, -371, -184, null]}}, "conductivity_over_relaxation_time_1e18_per_ohm_m_s": {"300 K": [0.048, 0.47, 4.6, null], "600 K": [0.046, 0.46, 4.5, null], "900 K": [0.045, 0.45, 4.4, null]}, "conductivity_over_relaxation_time_by_axis_1e18_per_ohm_m_s": {"best conducting": {"300 K": [0.049, 0.48, 4.7, null], "600 K": [0.047, 0.47, 4.6, null], "900 K": [0.046, 0.46, 4.5, null]}, "second": {"300 K": [0.048, 0.48, 4.6, null], "600 K": [0.046, 0.46, 4.5, null], "900 K": [0.045, 0.45, 4.4, null]}, "third": {"300 K": [0.047, 0.46, 4.5, null], "600 K": [0.045, 0.45, 4.4, null], "900 K": [0.044, 0.44, 4.4, null]}}, "fermi_level_above_the_conduction_band_bottom_eV": {"300 K": [-0.06, 0.0, 0.13, null], "600 K": [-0.18, -0.06, 0.11, null], "900 K": [-0.32, -0.14, 0.08, null]}, "conductivity_mass_in_electron_masses": {"300 K": [0.59, 0.59, 0.61, null], "600 K": [0.61, 0.61, 0.62, null], "900 K": [0.62, 0.62, 0.63, null]}, "seebeck_mass_in_electron_masses": {"300 K": [0.58, 0.58, 0.58, null], "600 K": [0.59, 0.59, 0.59, null], "900 K": [0.59, 0.59, 0.6, null]}, "highest_power_factor_over_relaxation_time_1e10_W_per_m_K2_s": {"300 K": 3.2, "600 K": 8.8, "900 K": 16}, "doping_at_that_power_factor_per_cm3": {"300 K": 4e+19, "600 K": 1e+20, "900 K": 2e+20}, "seebeck_coefficient_at_that_power_factor_microvolt_per_K": {"300 K": -138, "600 K": -130, "900 K": -133}, "gap_of_these_bands_eV": 8.24}, "structure": {"cell": {"a": 5.513, "b": 7.535, "c": 7.77, "beta": 108.78}, "sites": [["Na", "2e", 0, 0.066, 0.25], ["B", "2f", 0.5, 0.5457, 0.25], ["S", "4g", 0.3685, 0.2746, 0.0051], ["O", "4g", 0.1628, 0.1535, 0.9927], ["O", "4g", 0.3224, 0.4422, 0.1038], ["O", "4g", 0.3257, 0.3406, 0.8111], ["O", "4g", 0.3747, 0.2121, 0.4131]], "relaxed_in": "r²SCAN", "starting_structure": "a calculated one from the Materials Project"}, "ground_state": {"method": "r²SCAN", "program": "dft", "energy_above_hull_meV_per_atom": 0, "magnetic_order": "none"}, "notes_on_the_results": {"notes": ["The bands are r²SCAN's, corrected by a fit to HSE06's own levels at 39 k-points. Near the edges the fit misses a point that is left out of it by about 2 meV, on average.", "The bands have a gap of 8.24 eV, against a gap of 7.02 eV in r²SCAN with spin–orbit coupling.", "Within 0.3 eV of their bottom, the conduction bands have minima at Γ (one valley).", "A null Seebeck coefficient at one doping is where the Fermi level would lie over 0.5 eV beyond the gap, which wasn't calculated."]}, "run_times": {"this_property": ["r²SCAN+SOC single point with band energies, 3 runs (24 atoms, 36 k-points): from 18 s (bands at 9 k-points) to 43 s (bands at 61 k-points) on 16 vCPUs (AMD EPYC), summing to 91 s.", "Gaussian-process model of a hybrid's correction to the bands, 3 runs: 1 s each on 4 vCPUs (AMD EPYC), summing to 3 s.", "HSE06+SOC single point with band energies, 3 runs (24 atoms, 20 k-points, light settings): from 69 s (bands at 9 k-points) to 83 s (bands at 12 k-points) on 32 vCPUs (AMD EPYC), summing to 3.7 min.", "BoltzTraP2, band interpolation and Boltzmann transport (24 atoms, 13 bands, 89 irreducible k-points): 5 s on 4 vCPUs (AMD EPYC).", "BoltzTraP2, band interpolation and search for valleys (24 atoms, 13 bands, 89 irreducible k-points): 2 s on 4 vCPUs (AMD EPYC).", "Together these used 2.4 vCPU-hours."]}}